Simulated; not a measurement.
{"formula": "InBi", "space_group": "P4/nmm", "property": "orbital make-up of the electronic states", "method": {"name": "r²SCAN+rVV10, with Löwdin's projections of the states", "program": "our DFT code", "known_error": "In our tests on 61 crystals, our DFT code and VASP agreed within 0.05 eV on a centre and 1 point on a share nine times in ten, but another choice of orbitals often changes a share by 10 to 60% of itself, and typically moves a centre by 0.1 eV, or by 0.3 for an early metal's d and 0.7 for a metal's p."}, "notes": ["Our DFT code projects the states on free atoms' orbitals, made orthogonal by Löwdin's method, and our own script averages over energy, so counts and shares are approximate.", "A shell's centre is the mean energy of the middle 80% of its filled states, over all its element's atoms, and its marks are the means around their 10% and 90% points. Its count includes its share of the bonds, so a formally empty shell has one too.", "Energies are from the Fermi level, and states are counted down to −17 eV. A shell may have gaps between its marks, so its centre is a mean and needn't be a level. Weight in a distant band can pull a mark far out, and the centre too.", "Densities of states are of both spins, and are converged to about 5%, except beside narrow peaks and in dips. Those at the Fermi level are averaged over about 0.1 eV, so beside a steep edge they take in its tail.", "The rest of the states lies in shells that aren't named, such as most elements' outer s, or in no orbital, as between the atoms.", "These states are calculated without spin–orbit coupling, which would split Bi 6p and In 5p.", "The remaining notes are on the crystal's structure and ground state.", "A real form can lie above another if it is made at high pressure or temperature. DFT can also misrank two forms, as r²SCAN puts rutile above anatase, and hcp Co above bcc."], "caution": "The crystal's structure or ground state is in some doubt; see the notes after the results.", "values": {"filled_shells": {"In 5s": {"electrons_per_atom": 1.3, "centre_eV": -4.76, "lower_mark_eV": -8.1, "upper_mark_eV": -1.3}, "In 5p": {"electrons_per_atom": 1.7, "centre_eV": null, "lower_mark_eV": null, "upper_mark_eV": -0.7}, "Bi 6s": {"electrons_per_atom": 1.8, "centre_eV": -10.4, "lower_mark_eV": -11.8, "upper_mark_eV": -4.4}, "Bi 6p": {"electrons_per_atom": 3.1, "centre_eV": -2.43, "lower_mark_eV": -5.7, "upper_mark_eV": -0.5}}, "states_at_the_fermi_level_per_eV_per_atom": 0.23, "mean_states_per_eV_per_atom_in_ranges_from_the_fermi_level": {"−1.5 to 0 eV": 0.6, "−0.3 to 0 eV": 0.32, "0 to 0.3 eV": null, "0 to 1.5 eV": 0.31}, "shares_at_the_fermi_level_percent": {"Bi 6p": 62, "In 5p": 22, "In 5s": 11, "Bi 6s": 3, "the rest": 2}, "states_at_the_fermi_level_per_eV_per_atom_of_its_element": {"In 5s": 0.053, "In 5p": 0.1, "Bi 6s": 0.013, "Bi 6p": 0.29}}, "structure": {"origin_choice": 2, "cell": {"a": 4.863, "c": 5.157}, "sites": [["In", "2a", 0.75, 0.25, 0], ["Bi", "2c", 0.25, 0.25, 0.3667]], "relaxed_in": "r²SCAN+rVV10", "starting_structure": "a measured one from the Crystallography Open Database"}, "ground_state": {"method": "r²SCAN+rVV10", "program": "our DFT code", "energy_above_hull_meV_per_atom": 12, "magnetic_order": "none"}, "notes_on_the_results": {"notes": ["Part of In 5p lies far down, among the s bands, which pull its lower mark down to −11.1 eV, and can pull its centre too, which comes out at −3.78 eV, so neither is given as a value.", "No value is given for the mean density of states from 0 to 0.3 eV, since the k-mesh may be too coarse for it.", "Within 1.5 eV of the Fermi level the density of states, per eV and atom and averaged over about 0.1 eV, is highest (0.73) at −0.55 eV.", "The remaining notes are on the crystal's structure and ground state.", "Its cell's c ends 8% longer than in the measured structure from which it began, which is beyond the usual error.", "The crystal lies 12 meV per atom above another structure of this formula, one from the Materials Project in space group F-43m."]}, "run_times": {"this_property": ["Our DFT code, r²SCAN+rVV10 single point with density of states (4 atoms, 7×7×7 k-mesh, 2,548-point k-mesh for the density of states): 13 s on 4 vCPUs (AMD EPYC)."]}}